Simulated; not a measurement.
{"formula": "Ba2InTaO6", "space_group": "Fm-3m", "property": "point defect", "of": {"defect": "K on Ba's site"}, "method": {"name": "HSE06 supercell at one k-point, with the atoms held where r²SCAN left them after a search in PBEsol, and corrected for its size", "program": "VASP 6.6.1, with our DFT code for the band gap and the permittivities, and pydefect 0.10.1 for the correction", "known_error": "Only two deep acceptors' levels were checked, which were 0.06 and 0.13 eV deeper than measured; it binds localised holes less deeply than our study in r²SCAN, by up to 2 eV in the widest gaps."}, "notes": ["Charges from +1 to −1 were calculated, in a supercell of 60 atoms whose images lie 10.2 Å apart. There, at one mean-value k-point, away from Γ, VASP relaxed nine defect structures with PBEsol, and then, with r²SCAN, the best at each charge that the defect held. A relaxation stops, often at its first step in the second functional, once it is predicted to gain under 4 meV more in the first or 8 meV in the second, and that gain is counted. One that runs out of steps may have up to 50 meV left. The size correction (after Kumagai and Oba) uses a static permittivity of 26.", "This K has no valence electron left to give once the defect's charge is −1, so at +1 the further holes are on the host's atoms. Only the nearest neighbours are listed, so longer bonds may be left out.", "In such a compound of Ta, HSE06's gap may be too wide as well as too narrow, and the levels' depths err with it.", "The remaining notes are on the crystal's structure and ground state.", "In a wide-gap oxide of Ti, V, Nb, Ta, Mo or W, the gap in r²SCAN is typically 0 to 15% below the measured edge of absorption, by our tests."], "caution": "Some of these results are doubtful; see the notes after them.", "structure": {"cell": {"a": 8.305}, "sites": [["Ba", "8c", 0.25, 0.25, 0.25], ["In", "4a", 0, 0, 0], ["Ta", "4b", 0.5, 0.5, 0.5], ["O", "24e", 0.2604, 0, 0]], "relaxed_in": "r²SCAN", "starting_structure": "a calculated one from the Materials Project"}, "values": {"host_band_gap_eV": 5.88, "stable_charges": [1, -1], "further_charges_may_be_stable": true, "transition_levels": [{"charges": "+1/-1", "above_valence_band_eV": 0.41, "below_conduction_band_eV": 5.47}]}, "ground_state": {"method": "r²SCAN", "program": "our DFT code", "energy_above_hull_meV_per_atom": 0, "magnetic_order": "none"}, "notes_on_the_results": {"notes": ["VASP then ran HSE06 on three of the defect's structures and on the perfect cell, with the atoms held. Those are the states that were stable in r²SCAN or might become so, and the hybrid hasn't tested any other charge. The valence-band top is the perfect cell's highest level, moved by r²SCAN's step from its k-point to the true top, and the gap of 5.9 eV is HSE06's by our DFT code. These values leave out spin–orbit coupling, which narrows the ground state's gap by 0.05 eV.", "As the Fermi level rises through the gap, the defect's charge goes from +1 to −1. (+1/−1) lies 0.41 eV above the valence-band top and 5.47 eV below the conduction-band bottom. It takes more than one electron at once, but there the charge 0 lies 0.06 eV higher, so near that a negative U isn't shown.", "Counting from the valence-band top, the study from r²SCAN's energies, in the same gap, has (+1/0) unsettled at 0.04 eV; (0/−1) at 0.63 eV. That study's energy at a charge of 0 isn't plain r²SCAN's, whose self-interaction tends to spread a carrier. The trapped hole's energy is taken from its orbital, as calculated in the same structure without that carrier.", "At a charge of −1, it has 12 O at 2.98 to 3.01 Å, 4 In at 3.57 Å and 4 Ta at 3.58 Å, where Ba had 12 O at 2.94 Å, 4 In at 3.60 Å and 4 Ta at 3.60 Å. At a charge of +1, it has 11 O at 2.65 to 3.09 Å, where Ba had 12 O at 2.94 Å (of which 1 O is now 3.24 Å away), and 2 O atoms have moved 0.7 Å towards the defect's site, and two O have formed a bond of 1.55 Å.", "At a charge of +1, HSE06 leaves a force of 1.0 eV/Å, net of any in the perfect cell, on an atom, so that state might gain up to some tenths of an eV by relaxing. With self-interaction taken out, the study in r²SCAN traps a hole 0.63 eV from the valence-band top, at a charge of 0. Methods can differ by half an eV or more on such a carrier, even on one structure."]}, "run_times": {"this_property": ["Our DFT code, HSE06 single point with band energies (10 atoms, 4×4×4 k-mesh, bands at 1 k-point): 33 s on 16 vCPUs (Intel Xeon).", "Our DFT code, r²SCAN single point with band energies (10 atoms, 5×5×5 k-mesh, bands at 4 k-points): 6 s on 4 vCPUs (Intel Xeon).", "Our DFT code, r²SCAN DFPT Γ-point phonons, permittivity and Born charges with their ground state (10 atoms, 4×4×4 k-mesh, further k-points of its own for the field's response): 30 s on 4 vCPUs (AMD EPYC).", "pydefect, finite-size charge corrections, 17 runs: 2 to 4 s each on 4 vCPUs, summing to 44 s.", "Its runs, timed or not, include those on the perfect crystal, and the semilocal search for the defect's structures."]}}